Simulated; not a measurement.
{"film": "amorphous In–Ga–Zn oxide (In:Ga:Zn = 5:1:3)", "defect": "an oxygen vacancy", "method": "Plane-wave PAW DFT in VASP 6.6.1, with the potentials In_d, Ga_d_GW, Zn, O and H, at 450 eV, in a periodic amorphous cell of about 72 metal atoms, made self-consistent at the one k-point (¼, ¼, ¼). Each run begins with a rough one in PBEsol, which in a charged cell gives a BRMIX warning, as it starts from neutral atoms. Every run is a single point at a structure that r²SCAN relaxed in our DFT code, in a cell that a learned potential had quenched. A defect's structure is a minimum from a search about one site. It needn't be the lowest there, nor its charge the stable one. The cell has one defect for about 100 O, and a uniform background cancels any charge. Its O are matched to the perfect film's by the least movement, which also names any vacant site, and a distance from the defect is from the nearest of that site and its H. The O K edge is the absorption of X-rays by one O's 1s electron, in the dipole approximation, as the mean of three polarisations. The cell is made self-consistent, without spin, with a whole 1s electron or half of one taken from that O and from the cell, in the meta-GGA r²SCAN or LAK. With that density held, the empty levels are found at four special k-points. A line's energy is its level, plus the cost in total energy of the whole hole in the same functional, plus one constant for each method, which puts crystalline ZnO's highest peak at 537.6 eV, the median of seven published spectra, which span 1.1 eV. Lines are Gaussians, 1 eV wide at half height, and there are no vibrations or excitations of a second electron. Everything is for 528 to 548 eV. The edge is where the cross-section first reaches 0.25 Mb, the mean energy is weighted by it, and a peak is a maximum that stands out by 3% of the highest. An initial-state shift is the depth of r²SCAN's 1s level with no hole, less the mean in the perfect cell. For that, the levels of the half of the atoms that lie furthest from the defect are aligned with the perfect cell's. The O is the hydroxyl's, or at a vacancy the one within 4 Å whose level the vacancy changes most, up or down. It's compared with the O at the same site of the perfect film. A film's spectrum would be the mean over all its O. In, Ga and Zn count as bonded to O within 2.65, 2.35 and 2.5 Å, and to H within 2.45, 2.2 and 2.25, and H to O within 1.3.", "film's_making": "The film is modelled by 6 cubic, periodic and stoichiometric cells of 168 atoms, with no surface and no hydrogen of their own. A learned potential cooled each from a melt, at 10 K/ps from 1,900 to 700 K, at no pressure. 2 more of this film's cells were dropped for beginning to crystallise. r²SCAN relaxed the cells to zero pressure, though a cube keeps a shear stress of about 1 GPa, and aged them: it put a vacancy (neutral, and +2) or a proton at each O, or a hydride beside each metal atom, relaxed, undid that and relaxed again, and kept any form that was over 0.04 eV lower with no O–O or metal–metal bond. A wider search can still find lower ones. A sputtered or ALD film isn't made so, and its structure may differ.", "known_errors": "At three sites in r²SCAN with a whole hole, a 3×3×3 mesh in place of the four k-points changed the cross-section by 1% on average, and moved the edge and peaks by at most 0.1 eV, though a faint peak can come or go. No larger cell was tried, and no second code has repeated a spectrum.", "lab_check": "Six measured peaks of crystalline β-Ga₂O₃, In₂O₃ and Mg(OH)₂ were compared with our nearest ones. On the scale that we had fixed beforehand, from the highest peaks of ZnO and MgO, r²SCAN's with a whole hole were 1.0 eV off on average, or 30% of the peaks' spacing, which misses our bar of 15%. That matched different peaks of MgO, so after seeing the spectra we set the scale here on ZnO alone. On it the miss is 0.5 eV (15%) with a whole hole in either functional, which is no fresh test. Half a hole does as well on the oxides, but gives no separate first peak in the hydroxide. The heights weren't checked, and we found no measured spectrum of a film like these or of a defect.", "series": "O K edges: oxygen vacancies in amorphous In–Ga–Zn oxide (In:Ga:Zn = 5:1:3)", "cell": {"name": "cell 1, site 118", "atoms_with_no_defect": "In40 Ga8 Zn24 O96", "side_Å": 12.89, "film's_density_g/cm³": 6.31}, "charge": "0", "metals_about_the_vacant_site_in_the_perfect_film": "In3Zn", "atoms_within_4_Å_of_the_defect_or_described_below,_by_their_numbers_in_this_cell,_xyz_in_Å": "the vacant site: 0.00 0.00 0.00; Zn 59: -1.34 -0.31 -0.85; In 17: -0.67 1.59 1.07; In 21: 0.89 -1.11 1.73; In 35: 1.92 -0.25 -1.49; O 98: 2.48 -0.23 0.51; O 102: 0.11 0.21 -2.63; O 144: 1.06 0.99 2.38; O 160: -1.76 0.49 2.38; O 138: 1.30 -2.25 -1.50; O 109: -0.87 -2.20 2.00; O 74: 0.66 3.03 0.00; O 100: -2.15 -2.28 -0.87; O 136: -2.80 0.28 -1.97; O 124: -2.41 2.67 0.04; In 23: -2.79 -1.24 2.00; O 80: 2.17 1.95 -2.40; Ga 40: 0.53 1.97 -3.22; In 14: -0.53 -3.33 -1.81; Zn 49: -1.05 3.66 -0.94; In 30: 3.11 1.53 1.90", "about_this_form": ["In r²SCAN this form's highest filled level lies over the conduction edge or within 0.3 eV of it, so in a larger cell the band may take its electrons."], "O": "atom 98", "is": "the most changed O within 4 Å", "neighbours_(and_how_many_O_each_metal_has)": "In at 2.08 Å (5 O), In at 2.16 Å (6 O), In at 2.19 Å (5 O), In at 2.33 Å (6 O)", "from_the_defect_Å": 2.54, "in_the_perfect_film": "In at 2.09 Å (6 O), In at 2.11 Å (6 O), In at 2.24 Å (6 O), In at 2.25 Å (6 O)", "moved_from_there_Å": 0.17, "initial-state_shift_in_r²SCAN_eV": 0.21, "of_which_the_change_from_the_perfect_film_eV": 0.42, "absorption_in_the_perfect_film": {"cross-section_in_Mb_at_every_0.5_eV_from_528_eV": {"r²SCAN, whole hole": "0.00 0.00 0.00 0.00 0.00 0.02 0.07 0.20 0.45 0.81 1.07 0.97 0.74 0.58 0.57 0.54 0.52 0.51 0.51 0.62 0.71 0.68 0.69 0.68 0.63 0.63 0.67 0.72 0.67 0.54 0.44 0.36 0.32 0.31 0.31 0.31 0.31 0.31 0.31 0.32 0.35", "r²SCAN, half a hole": "0.00 0.00 0.00 0.01 0.02 0.06 0.14 0.28 0.51 0.86 1.04 1.01 0.85 0.74 0.65 0.59 0.57 0.53 0.61 0.76 0.79 0.78 0.78 0.77 0.75 0.76 0.84 0.91 0.83 0.67 0.52 0.44 0.42 0.41 0.38 0.36 0.36 0.35 0.36 0.39 0.41", "LAK, whole hole": "0.00 0.00 0.00 0.00 0.01 0.02 0.08 0.21 0.46 0.78 1.02 0.92 0.73 0.58 0.56 0.53 0.49 0.49 0.49 0.60 0.68 0.64 0.64 0.64 0.60 0.59 0.62 0.69 0.67 0.56 0.45 0.36 0.32 0.31 0.31 0.31 0.31 0.31 0.31 0.32 0.34"}, "peaks_in_eV_(and_Mb)": {"r²SCAN, whole hole": "533.1 (1.08), 538.0 (0.71), 541.5 (0.72)", "r²SCAN, half a hole": "533.2 (1.05), 537.9 (0.79), 541.5 (0.91)", "LAK, whole hole": "533.0 (1.02), 538.0 (0.68), 541.7 (0.70)"}, "edge_eV": {"r²SCAN, whole hole": 531.62, "r²SCAN, half a hole": 531.42, "LAK, whole hole": 531.59}, "mean_energy_eV": {"r²SCAN, whole hole": 538.58, "r²SCAN, half a hole": 538.7, "LAK, whole hole": 538.6}}, "absorption_with_the_defect": {"cross-section_in_Mb_at_every_0.5_eV_from_528_eV": {"r²SCAN, whole hole": "0.00 0.00 0.00 0.00 0.00 0.03 0.13 0.41 0.78 0.93 0.86 0.77 0.69 0.58 0.54 0.56 0.57 0.56 0.51 0.54 0.67 0.71 0.64 0.57 0.55 0.55 0.54 0.57 0.61 0.54 0.46 0.39 0.35 0.34 0.34 0.32 0.31 0.34 0.36 0.35 0.33", "r²SCAN, half a hole": "0.00 0.00 0.00 0.01 0.03 0.09 0.25 0.56 0.89 0.99 0.87 0.83 0.82 0.74 0.68 0.64 0.64 0.58 0.56 0.70 0.82 0.80 0.73 0.70 0.68 0.64 0.67 0.75 0.74 0.64 0.53 0.45 0.43 0.42 0.38 0.35 0.37 0.39 0.39 0.38 0.39", "LAK, whole hole": "0.00 0.00 0.00 0.00 0.01 0.03 0.15 0.43 0.77 0.88 0.80 0.73 0.68 0.58 0.54 0.54 0.54 0.53 0.50 0.53 0.65 0.68 0.61 0.54 0.52 0.52 0.51 0.54 0.59 0.55 0.46 0.39 0.35 0.34 0.33 0.32 0.31 0.34 0.35 0.34 0.33"}, "peaks_in_eV_(and_Mb)": {"r²SCAN, whole hole": "532.5 (0.93), 538.4 (0.72), 541.9 (0.61)", "r²SCAN, half a hole": "532.4 (0.99), 538.1 (0.83), 541.7 (0.76)", "LAK, whole hole": "532.4 (0.88), 538.3 (0.68), 542.0 (0.59)"}, "edge_eV": {"r²SCAN, whole hole": 531.27, "r²SCAN, half a hole": 531.0, "LAK, whole hole": 531.22}, "mean_energy_eV": {"r²SCAN, whole hole": 538.44, "r²SCAN, half a hole": 538.42, "LAK, whole hole": 538.47}}, "change_from_the_perfect_film_eV": {"edge": {"r²SCAN, whole hole": -0.35, "r²SCAN, half a hole": -0.42, "LAK, whole hole": -0.37}, "mean energy": {"r²SCAN, whole hole": -0.13, "r²SCAN, half a hole": -0.27, "LAK, whole hole": -0.14}}, "run_times": ["r²SCAN ground state, with core levels and field gradients, in VASP, 2 runs (167 to 168 atoms): 677 to 720 s each on 16 vCPUs (AMD EPYC, Intel Xeon).", "r²SCAN single point with a core hole, and its absorption at that density, in VASP, 2 runs (167 to 168 atoms): 2,532 to 2,550 s each on 16 vCPUs (AMD EPYC).", "r²SCAN single point with half a core hole, and its absorption at that density, in VASP, 2 runs (167 to 168 atoms): 2,301 to 2,526 s each on 16 vCPUs (AMD EPYC).", "LAK single point with a core hole, and its absorption at that density, in VASP, 2 runs (167 to 168 atoms): 1,454 to 1,772 s each on 16 vCPUs (AMD EPYC).", "LAK ground state, with core levels and field gradients, in VASP, 2 runs (167 to 168 atoms): 557 to 584 s each on 16 vCPUs (AMD EPYC, Intel Xeon)."]}